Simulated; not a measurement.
{"formula": "K3NaMo2O8", "space_group": "P-3m1", "property": "elastic stiffness", "method": {"name": "r²SCAN, from the stresses under strains of about 1% with the atoms relaxed, at 0 K", "program": "dft", "known_error": "In our tests of r²SCAN on semiconductors and insulators without moments, the bulk modulus was typically 6% from the measured one (167 crystals), and the shear modulus 4%, mostly too high (57)."}, "notes": ["The constants are the independent ones, in Voigt's notation, with x along a and y in the plane of a and b.", "The first three moduli are a polycrystal's, as Hill's means of Reuss's and Voigt's bounds, and they give the sound speeds and the Debye temperature. The hydrostatic bulk modulus is a single crystal's, in the limit of zero pressure. The minimum conductivity is Cahill's estimate of what vibrations alone would carry in the same solid fully disordered, at high temperature, and isn't the crystal's.", "An elastically stable crystal can still have unstable vibrations.", "The remaining notes are on the crystal's structure and ground state.", "In a wide-gap oxide of Ti, V, Nb, Ta, Mo or W, the gap in r²SCAN is typically 0 to 15% below the measured edge of absorption, by our tests."], "structure": {"cell": {"a": 5.995, "c": 7.618}, "sites": [["K", "1a", 0, 0, 0], ["K", "2d", "1/3", "2/3", 0.3484], ["Na", "1b", 0, 0, 0.5], ["Mo", "2d", "1/3", "2/3", 0.7863], ["O", "2d", "1/3", "2/3", 0.0168], ["O", "6i", 0.1748, 0.8252, 0.7001]], "relaxed_in": "r²SCAN", "starting_structure": "a calculated one from the Materials Cloud three-dimensional crystals database, as copied in the data set Massive Atomic Diversity"}, "values": {"bulk_modulus_GPa": 31.7, "shear_modulus_GPa": 16.3, "young_modulus_GPa": 41.8, "poisson_ratio": 0.28, "elastically_stable": true, "elastic_constants_GPa": {"C11": 54.3, "C12": 20.5, "C13": 12.8, "C33": 88.1, "C44": 10.9, "C14": -1.6}, "density_g_per_cm3": 3.22, "hydrostatic_bulk_modulus_GPa": 31.3, "bulk_modulus_bounds_GPa": [31.3, 32.1], "shear_modulus_bounds_GPa": [14.9, 17.8], "universal_anisotropy_index": 1.0, "bulk_over_shear_modulus": 1.94, "young_moduli_along_x_y_z_GPa": [45.4, 45.4, 83.7], "linear_compressibilities_along_x_y_z_per_TPa": [12.0, 12.0, 7.86], "longitudinal_sound_speed_km_per_s": 4.07, "transverse_sound_speed_km_per_s": 2.25, "mean_sound_speed_km_per_s": 2.51, "debye_temperature_K": 291, "minimum_lattice_thermal_conductivity_W_per_m_K": 0.72}, "ground_state": {"method": "r²SCAN", "program": "dft", "energy_above_hull_meV_per_atom": 5, "magnetic_order": "none"}, "run_times": {"this_property": ["r²SCAN relaxation in a fixed cell for the elastic constants, 5 runs (14 atoms, 100 k-points): from 8 s (3 steps) to 18 s (6 steps) on 16 vCPUs (AMD EPYC), summing to 63 s."]}}